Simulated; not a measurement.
{"formula": "La2SnBi5", "space_group": "Cmmm", "property": "orbital make-up of the electronic states", "method": {"name": "r²SCAN+rVV10, with Löwdin's projections of the states", "program": "our DFT code", "known_error": "In our tests on 61 crystals, our DFT code and VASP agreed within 0.05 eV on a centre and 1 point on a share nine times in ten, but another choice of orbitals often changes a share by 10 to 60% of itself, and typically moves a centre by 0.1 eV, or by 0.3 for an early metal's d and 0.7 for a metal's p."}, "notes": ["Our DFT code projects the states on free atoms' orbitals, made orthogonal by Löwdin's method, and our own script averages over energy, so counts and shares are approximate.", "A shell's centre is the mean energy of the middle 80% of its filled states, over all its element's atoms, and its marks are the means around their 10% and 90% points. Its count includes its share of the bonds, so a formally empty shell has one too.", "Energies are from the Fermi level, and states are counted down to −12 eV, or −17 for La 5d, Sn 5s, Sn 5p, Bi 6s and Bi 6p. A shell may have gaps between its marks, so its centre is a mean and needn't be a level. Weight in a distant band can pull a mark far out, and the centre too.", "Densities of states are of both spins, and are converged to about 5%, except beside narrow peaks and in dips. Those at the Fermi level are averaged over about 0.1 eV, so beside a steep edge they take in its tail.", "The rest of the states lies in shells that aren't named, such as most elements' outer s, or in no orbital, as between the atoms. Most metals' empty p shells aren't projected on, so their neighbours' counts and shares take in part of that weight.", "The d shell of La is wide enough to take in part of the neighbours' states, so its weight in the filled states and at the Fermi level can be too high.", "The f shell of La is empty in the free atom, so its count is mixed in from other states, and its weight in the filled states and at the Fermi level depends much on the projection.", "These states are calculated without spin–orbit coupling, which would split Bi 6p and Sn 5p."], "structure": {"cell": {"a": 9.734, "b": 9.866, "c": 5.044}, "sites": [["La", "4i", 0, 0.2484, 0], ["Sn", "2c", 0.5, 0, 0.5], ["Bi", "2d", 0, 0, 0.5], ["Bi", "4f", 0.25, 0.25, 0.5], ["Bi", "4g", 0.2563, 0, 0]], "relaxed_in": "r²SCAN+rVV10", "starting_structure": "a calculated one from the Alexandria database"}, "values": {"filled_shells": {"La 5d": {"electrons_per_atom": 2.1, "centre_eV": null, "lower_mark_eV": null, "upper_mark_eV": -0.5}, "La 4f": {"electrons_per_atom": 0.2, "centre_eV": -1.11, "lower_mark_eV": -4.0, "upper_mark_eV": -0.1}, "Sn 5s": {"electrons_per_atom": 1.6, "centre_eV": -6.86, "lower_mark_eV": -8.3, "upper_mark_eV": -2.0}, "Sn 5p": {"electrons_per_atom": 2.4, "centre_eV": -2.51, "lower_mark_eV": -6.9, "upper_mark_eV": -0.5}, "Bi 6s": {"electrons_per_atom": 1.8, "centre_eV": -10.94, "lower_mark_eV": -12.3, "upper_mark_eV": -6.5}, "Bi 6p": {"electrons_per_atom": 3.2, "centre_eV": -2.74, "lower_mark_eV": -5.6, "upper_mark_eV": -0.6}}, "states_at_the_fermi_level_per_eV_per_atom": 0.54, "mean_states_per_eV_per_atom_in_ranges_from_the_fermi_level": {"−1.5 to 0 eV": 0.58, "−0.3 to 0 eV": 0.5, "0 to 0.3 eV": 0.58, "0 to 1.5 eV": 0.56}, "shares_at_the_fermi_level_percent": {"Bi 6p": 52, "La 5d": 19, "Sn 5p": 11, "La 4f": 8, "Bi 6s": 4, "Sn 5s": 2, "the rest": 4}, "states_at_the_fermi_level_per_eV_per_atom_of_its_element": {"La 5d": 0.41, "La 4f": 0.18, "Sn 5s": 0.082, "Sn 5p": 0.46, "Bi 6s": 0.037, "Bi 6p": 0.46}}, "ground_state": {"method": "r²SCAN+rVV10", "program": "our DFT code", "energy_above_hull_meV_per_atom": 44, "magnetic_order": "none"}, "notes_on_the_results": {"notes": ["Part of La 5d lies far down, among the s bands, which pull its lower mark down to −9.4 eV, and can pull its centre too, which comes out at −2.89 eV, so neither is given as a value.", "Within 1.5 eV of the Fermi level the density of states, per eV and atom and averaged over about 0.1 eV, is highest (1.01) at the upper end of that range. Within 1.5 eV of the Fermi level it is lowest (0.28) at the lower end of that range."]}, "run_times": {"this_property": ["Our DFT code, r²SCAN+rVV10 single point with density of states (8 atoms, 175 k-points, 1,300-point k-mesh for the density of states): 25 s on 16 vCPUs (AMD EPYC)."]}}